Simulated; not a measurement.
{"formula": "Ag2HgSnS4", "space_group": "I-42m", "property": "quasiparticle band gap", "method": {"name": "G₀W₀ from HSE06 with the DFT code's correction for the incomplete basis, without phonons or spin–orbit coupling, but for the values that name the coupling", "program": "The DFT code, with the basis correction from", "known_error": "In our tests on 27 compounds of Ag, G₀W₀ from HSE06 with the basis correction and the self-energy's diagonal alone missed 14 measured band gaps by 0.3 eV on average (by 11% in the median) and by 0.8 at worst, and was too wide in 13 and too narrow in 1. It lay from 0.01 eV above to 1.25 eV above the 13 measured optical gaps, which excitons can lower, and differed from them by 20% in the median. Spin–orbit coupling was included in 1 of those tests."}, "notes": ["For the gap with spin–orbit coupling, each band edge is moved as the coupling moves it in r²SCAN."], "structure": {"cell": {"a": 5.719, "c": 11.889}, "sites": [["Ag", "4d", 0, 0.5, 0.25], ["Hg", "2a", 0, 0, 0], ["Sn", "2b", 0, 0, 0.5], ["S", "8i", 0.2385, 0.2385, 0.3772]], "relaxed_in": "r²SCAN+rVV10", "starting_structure": "a calculated one from the Alexandria database"}, "values": {"band_gap_eV": 1.36, "gap_type": "direct", "valence_top_at": "Γ", "conduction_bottom_at": "Γ", "least_direct_gap_eV": 1.36, "numerical_error_eV": 0.25, "quasiparticle_weight_at_valence_top": 0.76, "quasiparticle_weight_at_conduction_bottom": 0.8, "gap_between_the_same_states_in_HSE06_eV": 0.96, "gap_between_the_same_states_with_bare_exchange_eV": 6.7, "band_gap_with_spin_orbit_eV": 1.32, "least_direct_gap_with_spin_orbit_eV": 1.32}, "measured": ["Measured on Ag2HgSnS4 (orthorhombic): band gap 1.38 eV (298 K).", "Measured on Ag2HgSnS4 (wurtzite-stannite, Pmn21): band gap 1.32 eV."], "ground_state": {"method": "r²SCAN+rVV10", "program": "dft", "energy_above_hull_meV_per_atom": 21, "band_gap_eV": 0.27, "band_gap_with_spin_orbit_eV": 0.24, "magnetic_order": "none"}, "notes_on_the_results": {"notes": ["On 72 k-points, with the screening and the empty bands cut off at 100 eV, G₀W₀'s gap is an unconverged 1.01 eV between the final edge states. Extrapolating the mesh, from 32 and 72 points, changes that by +0.05 eV. The DFT code's own correction for the incomplete basis, taken from two further runs on that finer mesh, one without it and one with it and with the program's own choice of bands and screening cutoff, changes it by +0.30 eV. The numerical error is about ±0.25 eV, mostly from the basis. The basis's share of that error isn't measured for this crystal, but is taken as 40% of the correction, and at least 0.25 eV.", "The compact d levels of Ag converge very slowly with the basis in GW, so where they form a band edge, the gap rests on the DFT code's correction for that basis, and may be off by a few tenths of an eV.", "With the coupling, r²SCAN's least direct gap is 0.28 eV. Its bands are taken not to be inverted, since the states on the gap's two sides don't exchange their weights on the elements.", "As is usual, this G₀W₀ takes only the self-energy's diagonal, and linearises the quasiparticle equation. The weights Z are from the runs without the basis correction.", "The DFT code gives the quasiparticle levels and their correction for the basis, and our own scripts extrapolate them in k-points and interpolate them onto a denser mesh of k-points."]}, "run_times": {"this_property": ["G₀W₀@HSE06 quasiparticle energies with their ground state (8 atoms, 32 k-points, 490 bands, 100 eV screening cutoff): 95 s on 4 vCPUs (AMD EPYC).", "G₀W₀@HSE06 quasiparticle energies with their ground state (8 atoms, 72 k-points, 490 bands, 100 eV screening cutoff): 79 s on 16 vCPUs (AMD EPYC).", "r²SCAN+rVV10 single point with band energies (8 atoms, 147 k-points, bands at 17 k-points): 11 s on 4 vCPUs (AMD EPYC).", "G₀W₀@HSE06 quasiparticle energies without the basis correction, with their ground state (8 atoms, 72 k-points, 490 bands, 100 eV screening cutoff): 9.5 min on 4 vCPUs (Intel Xeon).", "G₀W₀@HSE06 quasiparticle energies with the basis correction, with their ground state (8 atoms, 72 k-points, 299 bands, 100 eV screening cutoff): 5.8 min on 4 vCPUs (Intel Xeon).", "r²SCAN single point, 2 runs (8 atoms): 8 s (75 k-points) and 12 s (200 k-points) on 4 vCPUs (AMD EPYC).", "r²SCAN single point with band energies, 2 runs (8 atoms, 147 k-points): 10 s (bands at 3 k-points) and 20 s (bands at 70 k-points) on 4 vCPUs (AMD EPYC).", "r²SCAN+SOC single point with band energies (8 atoms, 75 k-points, with a search for the band edges over many further k-points): 11 s on 16 vCPUs (AMD EPYC).", "r²SCAN+SOC single point with band energies (8 atoms, 75 k-points, bands at 8 k-points): 22 s on 4 vCPUs (AMD EPYC).", "r²SCAN single point with band energies (8 atoms, 75 k-points, bands at 8 k-points): 7 s on 4 vCPUs (Intel Xeon).", "Together these used 98 vCPU-minutes."]}}